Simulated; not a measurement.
{"formula": "CaAlSiN3", "space_group": "P2_1", "property": "spontaneous polarisation and its reversal", "method": {"name": "r²SCAN, by the Berry phase along a path from a relaxed non-polar structure, at 0 K", "program": "The DFT code, with our own scripts for that structure, the path, the branch and the barrier", "known_error": "No measurement tests this route's polarisation, but those of 22 ferroelectric phases were typically 28% from the measured ones in our tests."}, "notes": ["The polarisation by this route is the change from the reference, a non-polar structure halfway to the reversed crystal, on the one branch that the Berry phase follows over 7 points of a path from there to the crystal, which are interpolated and not relaxed. It is the charge that this route carries, and one that moves other atoms, or turns whole molecules, can give another size or the opposite sign.", "The reference was relaxed with its symmetry held, and is given with its own axes, origin and order of sites.", "The shifts of the crystal's sites run from the reference to the crystal, and are measured from the mean of the N atoms.", "The reference is the top of the path. Another route could be easier.", "The ideal field comes from the path's steepest slope of the energy against the polarisation, with the whole crystal turning over at once. Real crystals switch at far lower fields, by moving the walls between domains, if they don't break down first.", "Of six far references that were found, DFT was given only the two that a learned potential, PET-OMat, chose after relaxing each itself. No value here is the potential's.", "The remaining notes are on the crystal's structure and ground state.", "The gap in r²SCAN is typically 20 to 30% too narrow, by our tests."], "caution": "Some of these results are doubtful; see the notes after them.", "values": {"spontaneous_polarisation_μC_per_cm2": null, "switching_barrier_upper_bound_meV_per_atom": 287, "polar_well_depth_upper_bound_meV_per_atom": 281, "ideal_switching_field_upper_bound_MV_per_cm": 61.4, "polarisation_by_this_route_μC_per_cm2": 106, "its_components_along_the_axes_μC_per_cm2": {"b": -106}, "quanta_between_branches_μC_per_cm2": {"b": 57.6}, "shifts_along_the_polarisation_Å": {"Ca": 0.41, "Al": 0.57, "Si": 0.55, "N1": -0.13, "N2": 0.38, "N3": -0.25}, "reference_band_gap_eV": 2.65, "reference_energy_above_the_crystal_meV_per_atom": 287, "reference_structure": {"space_group": "P2_1/m", "cell": {"a": 5.803, "b": 4.698, "c": 5.815, "beta": 118.72}, "sites": [["Ca", "2e", 0.1738, 0.25, 0.1734], ["Al", "2e", 0.8242, 0.25, 0.4835], ["Si", "2e", 0.4871, 0.25, 0.8276], ["N", "2e", 0.1747, 0.25, 0.5727], ["N", "2e", 0.5537, 0.25, 0.1463], ["N", "2e", 0.7435, 0.25, 0.7594]]}}, "structure": {"cell": {"a": 5.648, "b": 5.043, "c": 5.662, "beta": 119.6}, "sites": [["Ca", "2a", 0.1905, 0, 0.0059], ["Al", "2a", 0.1683, 0.4686, 0.6528], ["Si", "2a", 0.4833, 0.9722, 0.6499], ["N", "2a", 0.1739, 0.1059, 0.5836], ["N", "2a", 0.2604, 0.5061, 0.0166], ["N", "2a", 0.4213, 0.6305, 0.5672]], "relaxed_in": "r²SCAN", "starting_structure": "a guess, made by putting other elements into another crystal's structure, and relaxing or resizing it with learned potentials"}, "ground_state": {"method": "r²SCAN", "program": "dft", "energy_above_hull_meV_per_atom": 0, "magnetic_order": "none"}, "notes_on_the_results": {"notes": ["The polarisation is given as this route's and not as the crystal's, since the route breaks covalent bonds of N and Si, and so doesn't show that a field could reverse the crystal.", "The path has a gap at every point that was calculated.", "Another reference, in space group C222_1, lies 281 meV per atom above the crystal, so the polar well is at most that deep. Its unrelaxed path's barrier is 308 meV per atom. By that route the polarisation would be 67.3 μC/cm² along +b, since other atoms end in other places, and so more or less charge is carried across the crystal.", "Another reference, in space group C2/m, lies 313 meV per atom above the crystal. Its unrelaxed path's barrier is 438 meV per atom. By that route the polarisation would be 67.3 μC/cm² along +b, since other atoms end in other places, and so more or less charge is carried across the crystal.", "The search went on to far references, which take a large shear, or a shift of over 1.2 Å for some atom or 0.56 Å as a root mean square. Their paths' values are printed only for comparison, since a real crystal may well not switch by so long a route.", "A far one, in space group C222_1, lies 530 meV per atom above the crystal. Its unrelaxed path's barrier is 780 meV per atom, and it carries 96.1 μC/cm².", "A far one, in space group P222_1, lies 1178 meV per atom above the crystal. It gives no polarisation, since it has no gap, or one under 0.15 eV, in r²SCAN (whose gaps are usually too narrow)."]}, "run_times": {"this_property": ["r²SCAN relaxation, 7 runs (12 atoms): from 9 s (64 k-points, 2 steps) to 22 s (72 k-points, 15 steps) on 4 vCPUs (AMD EPYC), summing to 1.7 min.", "r²SCAN relaxation, 5 runs (12 atoms): from 8 s (300 k-points, 2 steps) to 13 s (7×7×7 k-mesh, 2 steps) on 16 vCPUs (AMD EPYC), summing to 51 s.", "r²SCAN single point, 3 runs (12 atoms): from 14 s (256 k-points) to 28 s (588 k-points) on 4 vCPUs (AMD EPYC), summing to 56 s.", "r²SCAN single point with band energies, 11 runs (12 atoms): from 6 s (64 k-points, bands at 5 k-points) to 24 s (300 k-points, bands at 37 k-points) on 4 vCPUs (AMD EPYC), summing to 2.3 min.", "r²SCAN single point with band energies, 4 runs (12 atoms): from 8 s (64 k-points, bands at 152 k-points) to 19 s (300 k-points, bands at 802 k-points) on 16 vCPUs (AMD EPYC), summing to 55 s.", "r²SCAN single point with Berry-phase polarisation, 23 runs (12 atoms): from 18 s (150 k-points) to 43 s (7×7×7 k-mesh) on 4 vCPUs (AMD EPYC), summing to 10 min.", "r²SCAN single point with Berry-phase polarisation, 7 runs (12 atoms, 576 k-points): 27 to 44 s each on 16 vCPUs (AMD EPYC), summing to 3.9 min.", "The learned potential PET-OMat, screening of polarisation-switching paths (12 atoms, 6 paths): 22 s on 4 vCPUs (AMD EPYC).", "Together these used 2.6 vCPU-hours."]}}